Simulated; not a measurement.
{"formula": "HgCd2Te2Se", "space_group": "Cmc2_1", "property": "point defect", "of": {"defect": "Hg on Cd's site"}, "method": {"name": "r²SCAN+rVV10 supercell at one k-point, searched from several starting structures in PBEsol, corrected for its size, and set against HSE06's band edges", "program": "VASP 6.6.1, with our DFT code for the band edges and the permittivity, and pydefect 0.10.1 for the correction"}, "notes": ["Charges from +2 to −2 were calculated, in a supercell of 48 atoms whose images lie 10.8 Å apart. There, at one mean-value k-point, away from Γ, VASP relaxed 17 defect structures with PBEsol, and then, with r²SCAN+rVV10, the best at each charge that the defect held. A relaxation stops, often at its first step in the second functional, once it is predicted to gain under 4 meV more in the first or 8 meV in the second, and that gain is counted. One that runs out of steps may have up to 50 meV left. The size correction (after Kumagai and Oba) uses a static permittivity of 12.6 to 13.7 by axis.", "An electron that might trap itself beside it wasn't sought. Only the nearest neighbours are listed, so longer bonds may be left out.", "The remaining notes are on the crystal's structure and ground state.", "Without spin–orbit coupling, a narrow gap in r²SCAN+rVV10 of a compound of Sb, Te, Hg or Tl can be too wide as well as too narrow.", "With spin–orbit coupling a gap in r²SCAN+rVV10 is usually too narrow, so it needn't be nearer the real one than the gap without."], "caution": "Some of these results are doubtful; see the notes after them.", "structure": {"cell": {"a": 13.528, "b": 7.801, "c": 7.404}, "sites": [["Hg", "4a", 0, 0.1631, 0], ["Cd", "8b", 0.158, 0.3232, 0.4751], ["Te", "8b", 0.1656, 0.3336, 0.8561], ["Se", "4a", 0, 0.1575, 0.361]], "relaxed_in": "r²SCAN+rVV10", "starting_structure": "a calculated one from the Alexandria database"}, "values": {"host_band_gap_eV": 1.01, "stable_charges": [0], "transition_levels": [], "formation_energy_with_fermi_level_at_valence_band_top_eV": {"0": 0.08}, "formation_energy_with_fermi_level_in_mid_gap_eV": 0.08, "growth_for_these_energies": {"favours_the_defect": "most", "chemical_potentials_from_elements_at_0_K_eV": {"Hg": 0.0, "Cd": -0.71}, "in_equilibrium_with": ["the phases into which the crystal would decompose, in its place", "solid CdTe from the Materials Project", "solid HgTe from the Materials Project"]}}, "ground_state": {"method": "r²SCAN+rVV10", "program": "our DFT code", "energy_above_hull_meV_per_atom": 35, "magnetic_order": "none"}, "notes_on_the_results": {"notes": ["Aligned by the mean electrostatic potential, HSE06's valence-band top lies 0.22 eV below r²SCAN+rVV10's, and its conduction-band bottom 0.22 eV above r²SCAN+rVV10's, whose gap is 0.57 eV with the supercell's settings. These values leave out spin–orbit coupling, which narrows the ground state's gap by 0.19 eV. Unless it is said below, a deep level stays put while those edges move, so its depth changes by that edge's shift.", "The defect is neutral at every Fermi level, with no level in the gap.", "At a charge of 0, it has 1 Se at 2.66 Å and 3 Te at 2.83 Å, where Cd had 1 Se at 2.64 Å and 3 Te at 2.82 Å.", "These energies put the crystal 35 meV per atom above its competing phases of other formulas, so it is taken as level with them, which narrows the chemical potentials' range or fixes them.", "With the Fermi level at the valence-band top, the formation energy is 1.56 eV at a charge of +2. By these runs that charge is never stable, and in a larger cell the defect may not keep it."], "on_the_method": {"known_error": "This sort of defect wasn't checked systematically, but donors' levels deeper than 0.1 eV were 0.4 eV from measured ones on average, and anion vacancies' 0.6 eV; formation energies were 0.5 eV off for Schottky and Frenkel pairs, nearly all in halides, and a like calculation of neutral oxygen vacancies was 0.8 eV off."}}, "run_times": {"this_property": ["Our DFT code, r²SCAN single point, 2 runs (12 atoms): 14 s (3×3×3 k-mesh) and 35 s (5×5×5 k-mesh) on 4 vCPUs (AMD EPYC).", "Our DFT code, r²SCAN single point with band energies (12 atoms, 72 k-points, bands at 76 k-points): 23 s on 16 vCPUs (AMD EPYC).", "Our DFT code, r²SCAN single point with band energies (12 atoms, 72 k-points, bands at 4 k-points): 23 s on 4 vCPUs (AMD EPYC).", "Our DFT code, HSE06 single point (12 atoms, 36 k-points): 2.3 min on 16 vCPUs (AMD EPYC).", "Our DFT code, r²SCAN single point with band energies (12 atoms, 60 k-points, bands at 4 k-points): 24 s on 4 vCPUs (AMD EPYC).", "Our DFT code, r²SCAN DFPT Γ-point phonons, permittivity and Born charges with their ground state (12 atoms, 5×5×5 k-mesh, further k-points of its own for the field's response): 3.7 min on 16 vCPUs (AMD EPYC).", "pydefect, finite-size charge corrections, 14 runs: 2 to 3 s each on 4 vCPUs (AMD EPYC), summing to 30 s.", "Its runs, timed or not, include those on the perfect crystal, and any on an element, but not those behind its hull of competing phases."]}}